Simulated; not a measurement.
{"formula": "MgHgTe2", "space_group": "R3m", "property": "relaxed structure and formation energy", "method": {"name": "r²SCAN+rVV10", "program": "dft", "known_error": "On compounds with a large volume per atom in our tests, it missed measured formation enthalpies by 0.06 eV per atom and volumes by 1.7% on average. Its competing phases and elements may have used any of our builds. Put on one zero, their energies agreed within 0.13 meV per atom in nine of ten, but about one magnetic run in fifty ended in another state."}, "notes": ["A learned potential took the relaxation's first steps, and DFT finished it. No distortion of lower symmetry was looked for, except any that an order of spins or orbitals brings, so the crystal may be unstable against one.", "The values with spin–orbit coupling rest on a further run, with no atom moved. All the others leave it out.", "The hull is built from a list of measured and predicted phases of these elements, in the same method. Most of those were relaxed by a learned potential and then loosely by DFT, which in a few left the potential's cell as it was.", "A label such as Te1 counts that element's sites, in the structure's order.", "The formation energy is relative to hcp Mg, solid Hg and trigonal Te.", "Our list of phases has no other structure of this formula, so none was compared.", "Its two gaps alone don't show whether spin–orbit coupling has inverted the bands.", "Without spin–orbit coupling, a narrow gap in r²SCAN+rVV10 of a compound of Sb, Te, Hg or Tl can be too wide as well as too narrow.", "With spin–orbit coupling a gap in r²SCAN+rVV10 is usually too narrow, unless the bands are inverted, so it needn't be nearer the real one than the gap without."], "caution": "Some of these results are doubtful; see the notes after them.", "values": {"formation_energy_eV_per_atom": -0.584, "energy_above_hull_meV_per_atom": 11, "cohesive_energy_eV_per_atom": 2.48, "band_gap_eV": 0.63, "gap_is_direct": true, "least_direct_gap_eV": 0.63, "density_g_per_cm3": 5.86, "volume_Å3_per_atom": 34.04, "magnetic_order": "none", "formation_energy_with_spin_orbit_eV_per_atom": -0.587, "band_gap_with_spin_orbit_eV": 0.39, "least_direct_gap_with_spin_orbit_eV": 0.39, "dimensions_of_bonding": 3, "is_polar": true, "nearest_neighbours_Å": {"Mg–Te": 2.78, "Hg–Te": 2.82}, "neighbours": {"Mg": "4 Te (3 at 2.78 and 1 at 2.80 Å) [MgTe₄ tetrahedron]", "Hg": "4 Te (3 at 2.82 and 1 at 2.84 Å) [HgTe₄ tetrahedron]", "Te1": "3 Mg at 2.78 Å and 1 Hg at 2.84 Å", "Te2": "1 Mg at 2.80 Å and 3 Hg at 2.82 Å"}, "lowest_mixture_of_other_formulas": [{"formula": "HgTe", "space_group": "F-43m", "share_of_atoms": 0.5, "formation_energy_eV_per_atom": -0.161, "structure_is_from": "the Materials Project"}, {"formula": "MgTe", "space_group": "P6_3mc", "share_of_atoms": 0.5, "formation_energy_eV_per_atom": -1.029, "structure_is_from": "the Materials Project"}], "energy_above_that_mixture_meV_per_atom": 11}, "structure": {"cell": {"a": 4.598, "c": 22.305}, "sites": [["Mg", "3a", 0, 0, 0], ["Hg", "3a", 0, 0, 0.4982], ["Te", "3a", 0, 0, 0.371], ["Te", "3a", 0, 0, 0.8747]], "relaxed_in": "r²SCAN+rVV10", "before_relaxation": {"source": "a calculated one from the Alexandria database", "space_group": "R3m", "cell": {"a": 4.664, "c": 22.652}, "sites": [["Mg", "3a", 0, 0, 0], ["Hg", "3a", 0, 0, 0.4982], ["Te", "3a", 0, 0, 0.3709], ["Te", "3a", 0, 0, 0.8752]]}}, "notes_on_the_results": {"notes": ["With a gap as narrow as this crystal's, r²SCAN+rVV10 can put the wrong valley lowest, as it does in Ge.", "Through its 4 Te, Mg shares corners with 6 Mg (Mg–Te–Mg 111°) and 6 Hg. Through its 4 Te, Hg shares corners with 6 Mg and 6 Hg (Hg–Te–Hg 109°).", "The relaxed crystal is itself among the listed phases, one from Alexandria.", "No moments survive from a start with parallel spins.", "The band gap is direct, at Γ."]}, "run_times": {"relaxation_and_ground_state": ["The learned potential PET-MAD, first guess at the structure, which DFT may not use (4 atoms): 11 s on 4 vCPUs (AMD EPYC).", "r²SCAN+rVV10 single point, 3 runs (4 atoms): from 4 s (108 k-points) to 10 s (256 k-points) on 4 vCPUs, summing to 21 s.", "r²SCAN+rVV10 relaxation (4 atoms, 196 k-points, 5 steps): 13 s on 4 vCPUs (Intel Xeon 6975P-C).", "r²SCAN+rVV10 single point with band energies, 2 runs (4 atoms, 196 k-points): 5 s (bands at 3 k-points) and 17 s (bands at 98 k-points) on 4 vCPUs.", "r²SCAN+rVV10+SOC single point with band energies, 2 runs (4 atoms, 108 k-points): 18 s (bands at 7 k-points) and 49 s (with a search for the band edges over many further k-points) on 4 vCPUs.", "Together these used 8.9 vCPU-minutes."]}}